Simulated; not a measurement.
{"formula": "C11H20N2O2", "space_group": "Pc", "property": "Bader charges", "method": {"name": "r²SCAN+rVV10, with Bader's analysis of the density", "program": "our DFT code", "known_error": "In our tests on over 100 crystals, our DFT code's and VASP's mean charges of an element differed by 0.01 e in the median, and by about 0.3 e at most, in perchlorates, where our DFT code's match a calculation with all the electrons."}, "notes": ["Sites are numbered by element in the order of the structure's list, and are given only where an element's atoms differ by 0.05 e or more.", "A Bader charge is not an oxidation state: in a salt it's usually smaller, and in an alloy it also counts how the atoms share the space.", "Our own script averages the atoms' charges, and gives any maximum of the density on a bond between two like atoms of a non-metal or metalloid to those atoms.", "The remaining notes are on the crystal's structure and ground state.", "In a crystal of molecules, the gap in r²SCAN+rVV10 was typically 35 to 45% narrower than by G₀W₀ in our tests."], "structure": {"cell": {"a": 9.211, "b": 9.469, "c": 7.432, "beta": 114.37}, "sites": [["C", "2a", 0, 0.0559, 0], ["C", "2a", 0.0068, 0.3713, 0.4296], ["C", "2a", 0.1381, 0.3273, 0.6272], ["C", "2a", 0.2879, 0.2844, 0.6025], ["C", "2a", 0.396, 0.1257, 0.9], ["C", "2a", 0.4335, 0.249, 0.7942], ["C", "2a", 0.4454, 0.3173, 0.1027], ["C", "2a", 0.5772, 0.2179, 0.7463], ["C", "2a", 0.72, 0.1504, 0.9119], ["C", "2a", 0.8657, 0.1496, 0.8637], ["C", "2a", 0.8484, 0.4057, 0.4383], ["H", "2a", 0.0423, 0.0888, 0.1542], ["H", "2a", 0.0486, 0.4634, 0.3754], ["H", "2a", 0.102, 0.0571, 0.9611], ["H", "2a", 0.0963, 0.24, 0.6906], ["H", "2a", 0.1646, 0.4157, 0.7309], ["H", "2a", 0.2645, 0.1913, 0.5072], ["H", "2a", 0.3236, 0.3689, 0.5287], ["H", "2a", 0.3879, 0.1107, 0.1778], ["H", "2a", 0.4774, 0.4617, 0.909], ["H", "2a", 0.5364, 0.1503, 0.6152], ["H", "2a", 0.6117, 0.3188, 0.703], ["H", "2a", 0.6903, 0.0414, 0.9343], ["H", "2a", 0.748, 0.2064, 1.0516], ["H", "2a", 0.7598, 0.4398, 0.2945], ["H", "2a", 0.7993, 0.314, 0.4832], ["H", "2a", 0.8291, 0.1137, 0.711], ["H", "2a", 0.9079, 0.2584, 0.868], ["H", "2a", 0.8615, 0.4905, 0.5438], ["H", "2a", 0.9896, 0.2873, 0.3211], ["H", "2a", 0.9599, 0.0536, 0.4906], ["O", "2a", 0.3602, 0.005, 0.8386], ["O", "2a", 0.454, 0.3858, 0.2463], ["N", "2a", 0.4073, 0.1733, 0.0767], ["N", "2a", 0.4696, 0.3591, 0.944]], "relaxed_in": "r²SCAN+rVV10", "starting_structure": "a measured one from the Crystallography Open Database"}, "values": {"mean_charges_e": {"C": 0.37, "H": 0.06, "O": -1.27, "N": -1.33}, "charges_of_unlike_sites_e": {"C1": -0.01, "C2": 0.04, "C3": 0.02, "C4": 0.01, "C5": 1.53, "C6": 0.37, "C7": 2.0, "C8": 0.02, "C9": 0.02, "C10": 0.04, "C11": -0.01, "H1": 0.01, "H2": -0.01, "H3": 0.01, "H4": -0.01, "H5": 0.0, "H6": 0.04, "H7": 0.03, "H8": 0.55, "H9": 0.52, "H10": 0.04, "H11": 0.02, "H12": -0.01, "H13": 0.0, "H14": 0.01, "H15": 0.0, "H16": -0.01, "H17": -0.01, "H18": 0.0, "H19": -0.01, "H20": -0.01, "N1": -1.35, "N2": -1.3}, "mean_basin_volumes_Å3": {"C": 7.7, "H": 6.7, "O": 18.4, "N": 14.3}}, "ground_state": {"method": "r²SCAN+rVV10", "program": "our DFT code", "energy_above_hull_meV_per_atom": 75, "magnetic_order": "none"}, "notes_on_the_results": {"notes": ["The basins leave out 4% of the cell, where the density is under 0.001 electrons per bohr³."]}, "run_times": {"this_property": ["Our DFT code, r²SCAN+rVV10 single point with Bader charges (70 atoms, 72 k-points): 44 s on 16 vCPUs (AMD EPYC)."]}}